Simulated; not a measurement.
{"formula": "RbTiVBr6", "space_group": "C2/c", "property": "electric field gradients and quadrupole couplings", "method": {"name": "r²SCAN+U+rVV10 (U = 1.4 eV on Ti and 1 eV on V)", "program": "dft", "known_error": "In our tests on 74 crystals, none a known magnet or with a U, 83 quadrupole couplings lay typically 10% from the measured ones, but small ones can be far off, and in four salts with nearly degenerate d orbitals Fe's Mössbauer splittings were mostly 1.6 to 3 times too large."}, "notes": ["The gradients are for atoms at rest. Vzz is the tensor's principal value of largest size. A coupling is the size of eQVzz/h, for the isotope's tabulated quadrupole moment Q (Stone, IAEA, INDC(NDS)-0833, 2021). A site's number counts its element's sites in the structure's order.", "The gradients are those of the magnetic state, whose order, uneven filling of the orbitals or slight distortion can give a site a gradient or an asymmetry that the structure's symmetry forbids. Where it makes a site's atoms differ, the largest is given. An NQR line leaves out the hyperfine field of that order, which would split it.", "The remaining notes are on the crystal's structure and ground state.", "The crystal's structure is within 0.1 Å of space group P-31c.", "In our tests on five chlorides and bromides, the gap in r²SCAN with a U was up to 1.5 eV too narrow.", "r²SCAN+U+rVV10 can choose the wrong magnetic order, or give one to a crystal that really has none.", "With a U, an order of the d orbitals can distort a crystal far more than it really does."], "caution": "The crystal's structure or ground state is in some doubt; see the notes after the results.", "structure": {"cell": {"a": 6.762, "b": 11.699, "c": 15.13, "beta": 90.14}, "sites": [["Rb", "4a", 0, 0, 0], ["Ti", "4e", 0, 0.3331, 0.25], ["V", "4e", 0, 0.6685, 0.25], ["Br", "8f", 0.1352, 0.4985, 0.3481], ["Br", "8f", 0.1788, 0.1845, 0.3483], ["Br", "8f", 0.1868, 0.1823, 0.85]], "relaxed_in": "r²SCAN+U+rVV10 (U = 1.4 eV on Ti and 1 eV on V)", "starting_structure": "a calculated one from the Alexandria database"}, "values": {"sites": {"Rb": {"Vzz_1e21_V_per_m2": -2.93, "asymmetry": 0.15, "isotope": "87Rb", "quadrupole_coupling_size_MHz": 9.46, "highest_NQR_line_MHz": 4.75}, "Ti": {"Vzz_1e21_V_per_m2": 8.7, "asymmetry": 0.23, "isotope": "49Ti", "quadrupole_coupling_size_MHz": 51.9, "highest_NQR_line_MHz": 11.1}, "V": {"Vzz_1e21_V_per_m2": 0.34, "asymmetry": 0.0, "isotope": "51V", "quadrupole_coupling_size_MHz": 0.432, "highest_NQR_line_MHz": 0.093}, "Br1": {"Vzz_1e21_V_per_m2": -16.3, "asymmetry": 0.55, "Vzz_axis": "at 89° to its shortest bond (to Ti)", "isotope": "79Br", "quadrupole_coupling_size_MHz": 121, "highest_NQR_line_MHz": 63.6}, "Br2": {"Vzz_1e21_V_per_m2": -13.9, "asymmetry": 0.72, "Vzz_axis": "at 88° to its shortest bond (to Ti)", "isotope": "79Br", "quadrupole_coupling_size_MHz": 104, "highest_NQR_line_MHz": 56.1}, "Br3": {"Vzz_1e21_V_per_m2": -15.5, "asymmetry": 0.51, "Vzz_axis": "at 89° to its shortest bond (to Ti)", "isotope": "79Br", "quadrupole_coupling_size_MHz": 116, "highest_NQR_line_MHz": 60.4}}}, "ground_state": {"method": "r²SCAN+U+rVV10", "program": "dft", "energy_above_hull_meV_per_atom": 40, "magnetic_order": "ferromagnetic", "kind_of_order_is_decided_in_this_method": false}, "notes_on_the_results": {"notes": ["By Löwdin's projections, Br1's p orbital along the axis of Vzz holds 1.93 electrons, and the two across it 1.79 each on average; Br2's p orbital along the axis of Vzz holds 1.92 electrons, and the two across it 1.79 each on average; Br3's p orbital along the axis of Vzz holds 1.94 electrons, and the two across it 1.79 each on average. These counts move charge from anions to cations, so they compare only between sites with like neighbours, and to about 0.03 electron. In our tests an imbalance of under 0.2 electron followed the gradient poorly.", "The remaining notes are on the crystal's structure and ground state.", "The crystal's relaxation began in space group P-31c with 18 atoms in the primitive cell, and didn't keep that symmetry.", "The magnetic order is undecided, since the lowest states are too close to rank with confidence.", "The gap depends on the order: in r²SCAN+U+rVV10 and on the same k-points, another state, with opposed spins and no net moment, has a gap that is 0.06 eV wider.", "The electrons with a U may settle in several states, and this is the lowest that a search found in this cell."]}, "run_times": {"this_property": ["r²SCAN+U+rVV10 single point with electric field gradients (18 atoms, 72 k-points, spin-polarised): 62 s on 16 vCPUs (Intel Xeon).", "r²SCAN+U+rVV10 single point (18 atoms, 72 k-points, spin-polarised): 87 s on 16 vCPUs (Intel Xeon).", "Together these used 40 vCPU-minutes."]}}